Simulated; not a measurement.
{"formula": "Ir2Zn5Ga", "space_group": "Immm", "property": "relaxed structure and formation energy", "method": {"name": "r²SCAN", "program": "our DFT code", "known_error": "On alloys and other crystals with few anions or none in our tests, it missed measured formation enthalpies by 0.05 eV per atom and volumes by 1.5% on average. Its competing phases and elements may have used any of our builds. Put on one zero, their energies agreed within 0.13 meV per atom in nine of ten, but about one magnetic run in fifty ended in another state."}, "notes": ["A learned potential took the relaxation's first steps, and DFT finished it. No distortion of lower symmetry was looked for, except any that an order of spins or orbitals brings, so the crystal may be unstable against one.", "The values with spin–orbit coupling rest on a further run, with no atom moved. All the others leave it out. In our tests on six compounds, our DFT code and VASP differed by 0.01 eV per atom on average in the coupling's effect on the formation energy.", "The hull is built from a list of measured and predicted phases of these elements, in the same method. Most of those were relaxed by a learned potential and then loosely by DFT, which in a few left the potential's cell as it was.", "In our tests the cohesive energies of 22 transition metals missed by 0.4 eV per atom on average, and a compound carries its elements' errors in proportion.", "The states at the Fermi level are averaged over about 0.1 eV.", "A label such as Zn1 counts that element's sites, in the structure's order.", "The formation energy is relative to fcc Ir, hcp Zn and α-Ga.", "Our list of phases has no other structure of this formula, so none was compared."], "values": {"formation_energy_eV_per_atom": -0.24, "energy_above_hull_meV_per_atom": 75, "cohesive_energy_eV_per_atom": 3.3, "band_gap_eV": 0.0, "states_at_fermi_level_per_eV_per_atom": 0.27, "unenhanced_sommerfeld_coefficient_mJ_per_K2_per_mol_of_atoms": 0.64, "density_g_per_cm3": 10.41, "volume_Å3_per_atom": 15.57, "magnetic_order": "none", "formation_energy_with_spin_orbit_eV_per_atom": -0.23, "band_gap_with_spin_orbit_eV": 0.0, "states_at_fermi_level_with_spin_orbit_per_eV_per_atom": 0.28, "dimensions_of_bonding": 3, "is_polar": false, "nearest_neighbours_Å": {"Ir–Ga": 2.49, "Ir–Zn": 2.51}, "neighbours": {"Ir": "2 Ga at 2.49 Å, 7 Zn (1 at 2.51, 2 at 2.57 and 4 at 2.65 Å) and 1 Ir at 2.83 Å", "Zn1": "2 Ir at 2.51 Å (180° apart) and 8 Zn at 2.82 Å", "Zn2": "3 Ir (1 at 2.57 and 2 at 2.65 Å), 6 Zn at 2.59 to 2.87 Å and 1 Ga at 2.81 Å", "Ga": "4 Ir at 2.49 Å and 4 Zn at 2.81 Å"}, "lowest_mixture_of_other_formulas": [{"formula": "Ir4Zn9Ga2", "space_group": "P-1", "share_of_atoms": 0.469, "formation_energy_eV_per_atom": -0.326, "structure_is_from": "our own calculations"}, {"formula": "Ir3Zn10", "space_group": "Cm", "share_of_atoms": 0.406, "formation_energy_eV_per_atom": -0.266, "structure_is_by_analogy": true}, {"formula": "IrZnGa2", "space_group": "P4_2/mnm", "share_of_atoms": 0.125, "formation_energy_eV_per_atom": -0.432, "structure_is_from": "our own calculations"}], "energy_above_that_mixture_meV_per_atom": 75}, "structure": {"cell": {"a": 4.102, "b": 7.728, "c": 7.859}, "sites": [["Ir", "4i", 0, 0, 0.3197], ["Zn", "2a", 0, 0, 0], ["Zn", "8l", 0, 0.3322, 0.3173], ["Ga", "2d", 0.5, 0, 0.5]], "relaxed_in": "r²SCAN", "before_relaxation": {"source": "a calculated one from the Alexandria database", "space_group": "Immm", "cell": {"a": 4.124, "b": 7.843, "c": 7.973}, "sites": [["Ir", "4i", 0, 0, 0.3194], ["Zn", "2a", 0, 0, 0], ["Zn", "8l", 0, 0.331, 0.3201], ["Ga", "2d", 0.5, 0, 0.5]]}}, "notes_on_the_results": {"notes": ["No lower state came from starting with parallel spins."]}, "run_times": {"relaxation_and_ground_state": ["The learned potential PET-MAD, first guess at the structure, which DFT may not use (8 atoms): 13 s on 4 vCPUs (AMD EPYC).", "Our DFT code, r²SCAN single point, 5 runs (8 atoms): from 11 s (81 k-points, spin-polarised) to 20 s (768 k-points) on 4 vCPUs (AMD EPYC), summing to 74 s.", "Our DFT code, r²SCAN relaxation (8 atoms, 320 k-points, 6 steps): 10 s on 16 vCPUs (AMD EPYC).", "Our DFT code, r²SCAN single point with band energies (8 atoms, 375 k-points, bands at 317 k-points): 11 s on 16 vCPUs (AMD EPYC).", "Our DFT code, r²SCAN single point with density of states (8 atoms, 144 k-points, 1,152-point k-mesh for the density of states): 16 s on 4 vCPUs (AMD EPYC).", "Our DFT code, r²SCAN+SOC single point with density of states (8 atoms, 144 k-points, 1,152-point k-mesh for the density of states): 23 s on 16 vCPUs (AMD EPYC).", "Together these used 19 vCPU-minutes."]}}